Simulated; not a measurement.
{"formula": "Sc4Zn", "space_group": "I4/mmm", "property": "optical response and colour of a metal", "method": {"name": "r²SCAN", "program": "dft", "known_error": "In our tests on 21 metals, its reflectance near 633 nm missed the measured one by 4 percentage points in the median, but by 19 to 28 in copper, TiN and AuAl₂, and in an earlier test by 38 in VN."}, "notes": ["The spectrum is that of independent particles, without local fields or spin–orbit coupling. The free electrons' damping isn't calculated, but taken as 0.1 eV. The transitions between bands are smeared by 0.1 eV, and their lifetimes, which would smooth peaks and dips, are left out.", "A reflectance is a flat surface's at normal incidence, and the colour is that of its mirror reflection in daylight. They and ε are means over polarisations. The film is free-standing and has that mean ε, and the sunlight is AM1.5G. The sphere is far smaller than the wavelength, and a value for a range is a mean over photon energy.", "These are the figures of the magnetic order that is given, and can change much with that order. The plasma energy and colour can be far off if the moments are false.", "The lowest plasmon is taken as the first energy at which ε₁ rises through zero with an ε₂ under 2, or under 5 if that zero is sharp. The strongest peak of energy loss can lie far higher. Over 8 eV ε₁ often grazes zero, so the plasmon can be many eV wide, and another zero could have counted. Its energy hasn't been tested against measurement.", "The remaining notes are on the crystal's structure and ground state.", "r²SCAN can give a metal moments that are too large, or that the real one lacks, and can choose the wrong order."], "caution": "The crystal's structure or ground state is in some doubt; see the notes after the results.", "structure": {"cell": {"a": 3.308, "c": 20.713}, "sites": [["Sc", "4e", 0, 0, 0.193], ["Sc", "4e", 0, 0, 0.4177], ["Zn", "2a", 0, 0, 0]], "relaxed_in": "r²SCAN", "starting_structure": "a calculated one from the Alexandria database"}, "values": {"unscreened_plasma_energy_of_free_electrons_eV": 3.1, "least_unscreened_plasma_energy_over_polarisations_eV": 2.54, "polarisation_of_plasmon_and_onset": "across c", "lowest_plasmon_eV": 13.1, "interband_onset_eV": null, "reflectance_percent": {"450 nm": 45, "550 nm": 46, "633 nm": 47, "650 nm": 47}, "permittivity_at_633_nm": {"ε1": -0.15, "ε2": 13}, "interband_ε2": {"0.5 eV": 57, "0.75 eV": 41, "1 eV": 25, "1.25 eV": 19, "1.5 eV": 16, "2 eV": 13, "3 eV": 10, "5 eV": 3.5}, "plasmonic_quality_−ε1/ε2_at_633_nm": 0.01, "colour_CIELAB": {"L*": 73, "a*": 1, "b*": 1, "C*": 1}, "sunlight_absorbed_by_an_opaque_piece_percent": 46, "daylight_through_a_10_nm_film_percent": 34, "width_of_hyperbolic_range_eV": 0.0, "absorption_of_a_small_sphere_in_water_um2_per_um3": {"400 to 700 nm": 21, "700 to 1350 nm": 8.2}, "mean_interband_ε2_from_800_to_2500_nm": 30}, "ground_state": {"method": "r²SCAN", "program": "dft", "energy_above_hull_meV_per_atom": 56, "magnetic_order": "ferromagnetic", "kind_of_order_is_decided_in_this_method": false}, "notes_on_the_results": {"notes": ["The free electrons' plasma energy is 3.10 eV (3.3 across c and 2.5 along c). The plasmon is given for light polarised across c, where the crystal conducts best. That polarisation's ε₁ first rises through zero at 1.84 eV, but with an ε₂ of 13 that is too damped to count as a plasmon. The lowest zero that is sharp, or has little loss, is the plasmon at 13.10 eV.", "Up to 8 eV, the mean ε₂ of the transitions between bands has a local peak of 6.9 at 6.0 eV. For light polarised across c, the ε₂ of the transitions between bands is already over 1 at 0.3 eV, the lowest energy that is looked at, so no onset is given. A clear window, in which it stays under 1 just above the plasmon, is looked for only where the plasmon lies under 5 eV.", "At 633 nm, by axis, ε is 0.73 + 13i across c and −1.9 + 13i along c. Depending on the polarisation, it reflects 46% across c and 50% along c, a contrast of 4 points.", "Between 0.5 and 5 eV, a small sphere of it in water absorbs with its most prominent peak at 4.78 eV, where its cross-section for each volume is 111 μm² per μm³ and ε is −2.3 + 3.6i for the polarisation that absorbs most. The sphere's plasmon needs ε₁ near −3.5 and a small ε₂.", "From 2.20 eV to 2.67 eV, ε₁ is negative for one polarisation and positive for another, and that is the widest of several such stretches. But to count as hyperbolic it has to be larger in size than ε₂ in both, and no such range is 0.05 eV wide. Within that stretch it comes nearest at 2.56 eV, where ε is −0.62 + 11i across c and 0.85 + 12i along c.", "The remaining notes are on the crystal's structure and ground state.", "The magnetic order is undecided, since the lowest states are too close to rank with confidence."]}, "run_times": {"this_property": ["r²SCAN single point with independent-particle optics (5 atoms, 1,600 k-points, 84 bands, k·p interpolation between the k-points, spin-polarised): 2.5 min on 4 vCPUs (AMD EPYC)."]}}